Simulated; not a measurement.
{"formula": "Nb2Ir2In", "space_group": "P4/mbm", "property": "optical response and colour of a metal", "method": {"name": "r²SCAN", "program": "dft", "known_error": "In our tests on 21 metals, its reflectance near 633 nm missed the measured one by 4 percentage points in the median, but by 19 to 28 in copper, TiN and AuAl₂, and in an earlier test by 38 in VN."}, "notes": ["The spectrum is that of independent particles, without local fields or spin–orbit coupling. The free electrons' damping isn't calculated, but taken as 0.1 eV. The transitions between bands are smeared by 0.1 eV, and their lifetimes, which would smooth peaks and dips, are left out.", "A reflectance is a flat surface's at normal incidence, and the colour is that of its mirror reflection in daylight. They and ε are means over polarisations. The film is free-standing and has that mean ε, and the sunlight is AM1.5G. The sphere is far smaller than the wavelength, and a value for a range is a mean over photon energy.", "The lowest plasmon is taken as the first energy at which ε₁ rises through zero with an ε₂ under 2, or under 5 if that zero is sharp. The strongest peak of energy loss can lie far higher. Over 8 eV ε₁ often grazes zero, so the plasmon can be many eV wide, and another zero could have counted. Its energy hasn't been tested against measurement."], "structure": {"cell": {"a": 7.711, "c": 2.938}, "sites": [["Nb", "4g", 0.1637, 0.6637, 0], ["Ir", "4h", 0.3711, 0.8711, 0.5], ["In", "2b", 0, 0, 0.5]], "relaxed_in": "r²SCAN", "starting_structure": "a calculated one from the Alexandria database"}, "values": {"unscreened_plasma_energy_of_free_electrons_eV": 3.91, "least_unscreened_plasma_energy_over_polarisations_eV": 3.71, "polarisation_of_plasmon_and_onset": "along c", "lowest_plasmon_eV": 14.43, "interband_onset_eV": null, "reflectance_percent": {"450 nm": 53, "550 nm": 56, "633 nm": 58, "650 nm": 58}, "permittivity_at_633_nm": {"ε1": 7.4, "ε2": 31}, "interband_ε2": {"0.5 eV": 47, "0.75 eV": 28, "1 eV": 28, "1.25 eV": 33, "1.5 eV": 34, "2 eV": 30, "3 eV": 24, "5 eV": 17}, "colour_CIELAB": {"L*": 80, "a*": -1, "b*": 2, "C*": 2}, "sunlight_absorbed_by_an_opaque_piece_percent": 42, "daylight_through_a_10_nm_film_percent": 15, "width_of_hyperbolic_range_eV": 0.0, "absorption_of_a_small_sphere_in_water_um2_per_um3": {"400 to 700 nm": 9.2, "700 to 1350 nm": 3.4}, "mean_interband_ε2_from_800_to_2500_nm": 32}, "ground_state": {"method": "r²SCAN", "program": "dft", "energy_above_hull_meV_per_atom": 11, "magnetic_order": "none"}, "notes_on_the_results": {"notes": ["The free electrons' plasma energy is 3.91 eV (3.7 across c and 4.3 along c). The plasmon is given for light polarised along c, where the crystal conducts best. That polarisation's ε₁ first rises through zero at 0.75 eV, but with an ε₂ of 35 that is too damped to count as a plasmon. The lowest zero that is sharp, or has little loss, is the plasmon at 14.43 eV.", "Up to 8 eV, the mean ε₂ of the transitions between bands has a local peak of 34 at 1.5 eV. For light polarised along c, the ε₂ of the transitions between bands is already over 1 at 0.3 eV, the lowest energy that is looked at, so no onset is given. A clear window, in which it stays under 1 just above the plasmon, is looked for only where the plasmon lies under 5 eV.", "At 633 nm, depending on the polarisation, it reflects 57% across c and 59% along c, a contrast of 3 points by the unrounded values.", "The absorption of a small sphere of it in water has no strong, clear peak between 0.5 and 5 eV, but rises to 31 μm² per μm³ by 5 eV. The sphere's plasmon needs ε₁ near −3.5 and a small ε₂.", "From 2.94 eV to 3.88 eV, ε₁ is negative for one polarisation and positive for another, and that is the widest of several such stretches. But to count as hyperbolic it has to be larger in size than ε₂ in both, and no such range is 0.05 eV wide. Within that stretch it comes nearest at 3.61 eV, where ε is 2.4 + 20i across c and −2.3 + 20i along c."]}, "run_times": {"this_property": ["r²SCAN single point with independent-particle optics (10 atoms, 324 k-points, 168 bands, k·p interpolation between the k-points): 1.9 min on 4 vCPUs (Intel Xeon)."]}}